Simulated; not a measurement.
{"formula": "CoCrO4", "space_group": "I4_1md", "property": "band gap", "method": {"name": "HSE06, without phonons or spin–orbit coupling", "program": "dft", "known_error": "In our tests HSE06 and r²SCAN disagreed on which magnets are half-metals, as on Co₂MnSi and Co₂FeSi, and we have no test of one spin's gap against measurement."}, "notes": ["HSE06 exaggerates a metal's splitting of the spins, and can make a half-metal of one that really has no such gap, or no moments.", "The calculation keeps the crystal's symmetry, so it could miss a gap that needs orbitals or charges to order, or atoms to pair.", "The remaining notes are on the crystal's structure and ground state.", "r²SCAN+U can choose the wrong magnetic order, or give one to a crystal that really has none."], "caution": "The crystal's structure or ground state is in some doubt; see the notes after the results.", "structure": {"cell": {"a": 6.144, "c": 5.728}, "sites": [["Co", "4a", 0, 0, 0], ["Cr", "4a", 0, 0, 0.5008], ["O", "8b", 0, 0.3031, -0.0007], ["O", "8b", 0, 0.3043, 0.498]], "relaxed_in": "r²SCAN+U (U = 2.3 eV on Co and 1 eV on Cr)", "starting_structure": "a calculated one from the Alexandria database"}, "values": {"band_gap_eV": 0.0, "gap_of_one_spin_eV": 2.72, "sizes_of_the_largest_moments_within_atomic_spheres_μB": {"Cr": 1.76, "Co": 0.56, "O": 0.14}}, "ground_state": {"method": "r²SCAN+U", "program": "dft", "energy_above_hull_meV_per_atom": 109, "band_gap_eV": 0.0, "magnetic_order": "ferromagnetic"}, "notes_on_the_results": {"notes": ["The valence and conduction bands overlap, by at least 0.60 eV.", "It is a half-metal in HSE06: the minority spin has a gap of 2.72 eV, with the Fermi level about 1.3 eV above the gap's lower edge.", "In r²SCAN+U it is a half-metal too.", "The remaining notes are on the crystal's structure and ground state.", "The crystal lies 109 meV per atom above another structure of this formula, a measured one (COD 1008104) in space group Cmcm.", "The crystal comes out as a metal with its U, which suits insulators: a U favours moments, and an order of charges or orbitals that would open a gap can be missed."]}, "run_times": {"this_property": ["HSE06 single point with band energies, 2 runs (12 atoms, 5×5×5 k-mesh, bands at 10 k-points, spin-polarised): 74 to 92 s each on 16 vCPUs (Intel Xeon).", "PBEsol+U single point, 6 runs (12 atoms, 3×3×3 k-mesh, spin-polarised): 5 to 6 s each on 4 vCPUs (Intel Xeon), summing to 34 s.", "PBEsol+U search for the lowest filling of the orbitals (12 atoms, 3×3×3 k-mesh, spin-polarised, light settings): 23 s on 4 vCPUs (Intel Xeon).", "Together these used 48 vCPU-minutes."]}}